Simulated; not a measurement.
{"formula": "Sn2GeSi", "space_group": "I-42d", "property": "electric field gradients and quadrupole couplings", "method": {"name": "r²SCAN", "program": "dft", "known_error": "In our tests on 74 crystals, 83 quadrupole couplings of various elements lay typically 10% from the measured ones, and within 25% four times in five, though small ones can be far off."}, "notes": ["The gradients are for atoms at rest. Vzz is the tensor's principal value of largest size. A coupling is the size of eQVzz/h, for the isotope's tabulated quadrupole moment Q (Stone, IAEA, INDC(NDS)-0833, 2021).", "Spin–orbit coupling is left out, which can move the gradients at and beside Sn. In our tests it moved some heavy elements' by next to nothing, and Bi's in Bi₂Se₃ by over half.", "The remaining notes are on the crystal's structure and ground state.", "The ground state's two gaps alone don't show whether spin–orbit coupling has inverted the bands.", "With spin–orbit coupling a gap in r²SCAN is usually too narrow, unless the bands are inverted, so it needn't be nearer the real one than the gap without."], "caution": "Some of these results are doubtful; see the notes after them.", "values": {"sites": {"Sn": {"Vzz_1e21_V_per_m2": 2.41, "asymmetry": 0.98}, "Ge": {"Vzz_1e21_V_per_m2": 0.081, "asymmetry": 0.0, "Vzz_axis": "along c", "isotope": "73Ge", "quadrupole_coupling_size_MHz": 0.385, "highest_NQR_line_MHz": 0.064}, "Si": {"Vzz_1e21_V_per_m2": 0.013, "asymmetry": 0.0}}}, "structure": {"cell": {"a": 6.071, "c": 12.134}, "sites": [["Sn", "8d", 0.2558, 0.25, 0.125], ["Ge", "4a", 0, 0, 0], ["Si", "4b", 0, 0, 0.5]], "relaxed_in": "r²SCAN", "starting_structure": "a calculated one from the Alexandria database"}, "ground_state": {"method": "r²SCAN", "program": "dft", "energy_above_hull_meV_per_atom": 91, "magnetic_order": "none"}, "notes_on_the_results": {"notes": ["By Löwdin's projections, Ge's p orbital along the axis of Vzz holds 0.95 electrons, and the two across it 0.96 each on average. These counts move charge from anions to cations, so they compare only between sites with like neighbours, and to about 0.03 electron. In our tests an imbalance of under 0.2 electron followed the gradient poorly.", "Where the asymmetry is near 1, Vzz's sign and axis say little.", "The remaining notes are on the crystal's structure and ground state.", "In r²SCAN, a gap as narrow as this crystal's is often half the real one, or less."]}, "run_times": {"this_property": ["r²SCAN single point with electric field gradients (8 atoms, 200 k-points): 10 s on 4 vCPUs (AMD EPYC).", "r²SCAN single point (8 atoms, 200 k-points): 13 s on 4 vCPUs (AMD EPYC).", "Together these used 92 vCPU-seconds."]}}